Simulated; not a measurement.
{"formula": "Ba2MgPd2Al", "space_group": "Ibam", "property": "relaxed structure and formation energy", "method": {"name": "r²SCAN+rVV10", "program": "dft", "known_error": "On layered crystals in our tests, it missed measured formation enthalpies by 0.08 eV per atom and volumes by 1.9% on average. Its competing phases and elements may have used any of our builds. Put on one zero, their energies agreed within 0.13 meV per atom in nine of ten, but about one magnetic run in fifty ended in another state."}, "notes": ["A learned potential took the relaxation's first steps, and DFT finished it. No distortion of lower symmetry was looked for, except any that an order of spins or orbitals brings, so the crystal may be unstable against one.", "The hull is built from a list of measured and predicted phases of these elements, in the same method. Most of those were relaxed by a learned potential and then loosely by DFT, which in a few left the potential's cell as it was.", "In our tests the cohesive energies of 22 transition metals missed by 0.4 eV per atom on average, and a compound carries its elements' errors in proportion.", "The states at the Fermi level are averaged over about 0.1 eV.", "Our list of phases has no other structure of this formula, so none was compared."], "caution": "Some of these results are doubtful; see the notes after them.", "values": {"formation_energy_eV_per_atom": -0.522, "energy_above_hull_meV_per_atom": 36, "cohesive_energy_eV_per_atom": 3.67, "band_gap_eV": 0.0, "states_at_fermi_level_per_eV_per_atom": 0.67, "unenhanced_sommerfeld_coefficient_mJ_per_K2_per_mol_of_atoms": 1.59, "density_g_per_cm3": 5.41, "volume_Å3_per_atom": 27.55, "magnetic_order": "none", "dimensions_of_bonding": 2, "is_polar": false, "nearest_neighbours_Å": {"Pd–Al": 2.55, "Mg–Pd": 2.71, "Ba–Pd": 3.22}, "neighbours": {"Ba": "4 Pd (1 at 3.22, 2 at 3.41 and 1 at 3.48 Å), 2 Al at 3.59 Å and 2 Mg at 3.59 Å", "Mg": "4 Pd at 2.71 Å, 2 Al at 3.05 Å, 2 Mg at 3.11 Å and 4 Ba at 3.59 Å [distorted cuboctahedron]", "Pd": "2 Al at 2.55 Å, 2 Mg at 2.71 Å and 4 Ba (1 at 3.22, 2 at 3.41 and 1 at 3.48 Å)", "Al": "4 Pd at 2.55 Å, 2 Mg at 3.05 Å, 2 Al at 3.11 Å and 4 Ba at 3.59 Å [distorted cuboctahedron]"}, "lowest_mixture_of_other_formulas": [{"formula": "Ba10Pd3", "space_group": "C2", "share_of_atoms": 0.394, "formation_energy_eV_per_atom": -0.3, "structure_is_from": "our own calculations"}, {"formula": "MgPd2Al", "space_group": "P4/mmm", "share_of_atoms": 0.303, "formation_energy_eV_per_atom": -0.824, "structure_is_from": "Alexandria"}, {"formula": "Mg3Pd2Al", "space_group": "Fd-3m", "share_of_atoms": 0.182, "formation_energy_eV_per_atom": -0.628, "structure_is_by_analogy": true}, {"formula": "BaPdAl2", "space_group": "Cmcm", "share_of_atoms": 0.121, "formation_energy_eV_per_atom": -0.63, "structure_is_by_analogy": true}], "energy_above_that_mixture_meV_per_atom": 36}, "structure": {"cell": {"a": 6.104, "b": 17.418, "c": 6.22}, "sites": [["Ba", "8j", 0.2509, 0.1638, 0], ["Mg", "4a", 0, 0, 0.25], ["Pd", "8j", 0.2279, 0.4157, 0], ["Al", "4b", 0.5, 0, 0.25]], "relaxed_in": "r²SCAN+rVV10", "before_relaxation": {"source": "a calculated one from the Alexandria database", "space_group": "Ibam", "cell": {"a": 6.183, "b": 17.957, "c": 6.284}, "sites": [["Ba", "8j", 0.25, 0.1608, 0], ["Mg", "4a", 0, 0, 0.25], ["Pd", "8j", 0.2276, 0.4183, 0], ["Al", "4b", 0.5, 0, 0.25]]}}, "notes_on_the_results": {"notes": ["The strongest bonds, judged by their lengths, form layers, and the shortest contact between those is Ba–Ba at 4.28 Å.", "The formation energy is relative to bcc Ba, hcp Mg, fcc Pd (ferromagnetic in r²SCAN+rVV10, unlike the real metal; the moments lower that metal by about 10 meV per Pd atom) and fcc Al.", "No lower state came from starting with parallel spins. The first, coarse run had moments, which died in the relaxation.", "The Ba–Ba contact of 4.28 Å isn't counted as a bond, but is at most 5% longer than the bonds in Ba metal, so the crystal's bonding may well be three-dimensional after all."]}, "run_times": {"relaxation_and_ground_state": ["The learned potential PET-MAD, first guess at the structure, which DFT may not use (12 atoms): 13 s on 4 vCPUs (AMD EPYC).", "r²SCAN+rVV10 single point, 2 runs (12 atoms): 16 s (120 k-points, light settings) and 43 s (32 k-points, spin-polarised) on 4 vCPUs (AMD EPYC).", "r²SCAN+rVV10 single point, 3 runs (12 atoms): from 9 s to 11 s (both of those: 120 k-points, spin-polarised, light settings) on 16 vCPUs (AMD EPYC), summing to 30 s.", "r²SCAN+rVV10 relaxation (12 atoms, 120 k-points, spin-polarised, 6 steps): 29 s on 16 vCPUs (AMD EPYC).", "r²SCAN+rVV10 single point with band energies (12 atoms, 147 k-points, bands at 137 k-points): 16 s on 16 vCPUs (AMD EPYC).", "Together these used 25 vCPU-minutes."]}}